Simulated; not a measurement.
{"property": "adsorption energy", "adsorbate": "CCTBA", "adsorbate_name": "dicobalt hexacarbonyl tert-butylacetylene", "adsorbate_formula": "C12H10Co2O6", "surface": "bare amorphous InGaZnO₄", "definition": "The energy of the slab with one adsorbate, less those of the relaxed clean slab and the free adsorbate, so that a negative one means binding. It has no zero-point, thermal or spin–orbit term.", "method": "Plane-wave PAW DFT, with a dipole correction and Gaussian smearing of 0.01 eV, extrapolated to none. r²SCAN+rVV10 relaxed the slabs at a cutoff of 570 eV with the Γ point. rev-vdW-DF2, RPBE-D3, HSE06-D3 and ωB97M-V are self-consistent single points on those structures, at 510 eV (570 for ωB97M-V). D3 is the dftd3 library's, with zero damping for RPBE and Becke–Johnson damping for HSE06. The free adsorbate is in a box, at Γ, relaxed from a conformer that the learned potential OrbMol chose. The DFT code's cutoffs are the middle of a smooth edge, and its single points have its search for lower electronic states. The slab's runs have no spin, and that with the adsorbate was tested for a magnetic state.", "slab": "The slab was cut from a glass that the learned potential PET-MAD-S 1.6 quenched from the melt, and that r²SCAN+rVV10 relaxed to zero stress. Its lower part is held, and carries three split water molecules. That potential placed the water, and annealed the slab, and r²SCAN+rVV10 then chose among several forms. Its cell has 51 O, 12 Zn, 12 In, 12 Ga and 6 H, and one adsorbate on one side, which is 0.86 per nm².", "search": "The learned potential PET-MAD with D3 and another learned potential proposed poses from 240 starts and 64 further moves. DFT took a few steps in 14 trials, and went on to relax 4. The search was for the whole molecule, and didn't look for its reactions, whose products may lie much lower. A further search with PET-MAD, from 80 more starts, let the molecule's ligands slip on its metal, and DFT's trials include its best whole poses. Starts were put in contact, so a barrier may lie between the gas and a structure here.", "known_errors": "Against 25 measured energies of small molecules on bare MgO, TiO₂ and ZnO, r²SCAN+rVV10 passed our check. It missed them by 0.12 eV on average (20% of their mean), always binding too strongly, and changes between like cases by 0.08 eV (23%). The other methods' errors in the energies were 9% in rev-vdW-DF2, 17% in RPBE-D3, 24% in HSE06-D3 and 19% in ωB97M-V. None of those adsorbates had Co, so this case counts as unchecked. In 76 adsorptions of molecules on silicon and, less often, its oxide and nitride, mostly weak ones, the mean differences from our values corrected to CCSD(T) were 8% (0.05 eV) for r²SCAN+rVV10, 10% for rev-vdW-DF2, 12% for ωB97M-V, 15% for RPBE-D3 and 17% for HSE06-D3. In 70 random cases, two searches that were at least as thorough as this one differed by over 0.05 eV in five (by up to 1.2 eV, or about 50%), and in a sixth only one of them found a minimum with the molecule whole. So a lower structure is missed in a few per cent or more. In 25 cases, 1.3 to 2 times the area moved the energy by 0.02 eV on average (1%), and 0.19 at most. In 27 cases on nine crystalline faces, a slab half as thick again moved it by 0.01 eV on average (1%) and 0.08 at most, but on rutile TiO₂(110) the thickness moved it by up to 0.3 eV (12%). ", "notes": ["This is one patch of 1.2 nm² of one glass, whose sites differ from each other and from other patches'."], "adsorption_energy_eV": {"r²SCAN+rVV10": -1.51, "rev-vdW-DF2": -1.12, "RPBE-D3": -1.06, "HSE06-D3": -1.47, "ωB97M-V": -1.49}, "agreement": "The 5 functionals agree on the sign. They span 0.45 eV, or 30% of r²SCAN+rVV10's value.", "log10_of_the_desorption_rate_per_s": {"about": "Only an estimate, which takes the binding energy for the barrier. Its prefactor of 1e16 per second is assumed, and could be off by two or three powers of ten. Each 0.1 eV of error in the energy is about another, and r²SCAN+rVV10 mostly binds too strongly, so the true rate is probably higher, and may lie outside the range. A reaction may come first.", "150 °C": {"r²SCAN+rVV10": -2, "range_over_the_functionals": [-2, 3]}, "300 °C": {"r²SCAN+rVV10": 3, "range_over_the_functionals": [3, 7]}}, "in_r²SCAN+rVV10": {"geometry": {"about": "A bond here is a distance within 0.4 Å of the sum of two covalent radii, or 0.3 Å with H.", "binding": "1 of its O is bonded to 1 Zn of the surface.", "bonds_to_the_surface": {"adsorbate O (which had bonds to 1 C) to surface Zn (which had bonds to 3 O)": {"ang": [2.25], "bond_index_ICOBI": [0.08]}}, "height_of_its_lowest_O_over_the_outermost_O_ang": -0.2, "its_most_changed_bonds_free_and_adsorbed_ang": {"Co–C": [[1.749, 1.72], [1.965, 1.99], [1.784, 1.768], [1.787, 1.773]], "C–O": [[1.144, 1.161], [1.142, 1.152], [1.141, 1.149], [1.143, 1.14]]}, "largest_move_in_the_slab_but_for_H_ang": {"Zn": 0.12}, "shortest_distance_to_its_periodic_images_ang": 3.92}, "parts_of_the_energy_eV": {"straining_the_slab": 0.07, "straining_the_adsorbate": 0.1, "between_its_periodic_images_without_the_slab": -0.04, "joining_the_two_in_those_shapes": -1.64}, "rVV10's_term_within_the_whole_eV": -0.75, "bader_charges_e": {"net_on_the_adsorbate's_atoms": 0.01, "at_its_closest_bonds_before_and_after": {"adsorbate O (which had bonds to 1 C)": [-1.19, -1.25], "surface Zn (which had bonds to 3 O)": [1.28, 1.32]}}, "dipole_of_the_free_adsorbate_debye": 2.81, "shift_of_the_vacuum_level_on_adsorption_eV": -0.53, "other_relaxed_structures": [{"binding": "Its O is near enough to the surface's Zn for a long or partial bond.", "closest_bonds": ["adsorbate O (which had bonds to 1 C) to surface Zn (which had bonds to 3 O), 2.35 Å"], "energy_from_the_same_zero_eV": -1.46}, {"binding": "1 of its C is bonded to 1 O of the surface; 1 of its Co is bonded to 1 Ga of the surface; 1 of its O is bonded to 1 Ga of the surface. Within the slab 2 Ga–O bonds opened and 1 Zn–O bond formed.", "closest_bonds": ["adsorbate C (which had bonds to 1 Co and 1 O) to surface O (which had bonds to 2 Ga), 1.24 Å", "adsorbate Co (which had bonds to 5 C and 1 Co) to surface Ga (which had bonds to 4 O), 2.38 Å"], "energy_from_the_same_zero_eV": -1.39}], "structure": {"about": "In Å, from the slab's nearest atom, with z along the outward normal.", "cell_ang": [[10.829, 0.0, 0.0], [0.318, 10.751, 0.0], [0.0, 0.0, 35.0]], "adsorbate": ["C -0.90 4.40 3.96", "C -0.87 2.95 4.46", "C 0.45 2.30 4.01", "C -0.96 2.91 5.99", "C -2.01 2.21 3.82", "C -2.63 2.04 2.65", "Co -3.96 2.16 4.05", "C -4.15 1.92 5.82", "O -4.27 1.77 6.94", "C -5.44 1.57 3.26", "O -6.39 1.25 2.72", "C -4.34 3.86 3.89", "O -4.60 4.97 3.76", "Co -2.45 0.30 3.51", "C -0.99 -0.22 2.78", "O -0.03 -0.52 2.19", "C -2.39 -0.45 5.13", "O -2.34 -0.93 6.16", "C -3.58 -0.57 2.45", "O -4.24 -1.05 1.64", "H -0.05 4.95 4.37", "H -1.82 4.91 4.26", "H -0.83 4.43 2.87", "H 0.54 2.27 2.93", "H 1.29 2.89 4.38", "H 0.54 1.29 4.41", "H -1.85 3.44 6.34", "H -1.01 1.89 6.35", "H -0.09 3.40 6.42", "H -2.67 2.32 1.61"], "nearest_atoms_of_the_slab": ["Zn 0.00 0.00 0.00", "O -2.50 2.80 -0.58", "O 2.32 3.79 1.85", "Ga -2.35 -1.98 0.00", "O -0.17 4.84 0.31", "In -7.08 2.96 0.71", "O -5.13 3.29 0.87", "Ga -4.34 3.22 -0.72", "O -1.95 -3.01 1.46", "Ga -0.75 3.29 -0.52", "O 0.35 1.85 -0.15", "O -1.88 -0.23 -0.32", "O -6.85 -2.13 0.13", "O 1.33 -1.26 -0.67", "Ga -0.44 6.71 0.56", "Zn -5.46 -2.39 -1.16", "O -3.57 -2.48 -1.30", "Ga 1.73 4.95 0.63", "O -7.67 1.39 -0.50", "In -2.64 1.06 -1.85", "O 1.41 6.75 0.96", "Zn 2.28 -2.79 0.28", "Zn -7.45 -0.44 -0.51", "O -4.69 1.60 -1.63"]}}, "orbital_levels_from_the_vacuum_eV": {"about": "A thin slab's edges differ from a thick crystal's, and may be those of either face. An empty level within 1.2 eV of the vacuum is left out.", "r²SCAN+rVV10": {"clean_slab_over_the_whole_zone": {"highest_filled": -7.22, "lowest_empty": -5.28}, "free_adsorbate": {"highest_filled": -6.08, "lowest_empty": -3.33}, "with_the_adsorbate_on_the_mesh": {"highest_filled": -6.3, "lowest_empty": -4.72, "shares_of_those_on_the_adsorbate": [0.96, 0.01]}}, "HSE06": {"clean_slab_over_the_whole_zone": {"highest_filled": -8.01, "lowest_empty": -4.99}, "free_adsorbate": {"highest_filled": -6.54, "lowest_empty": -2.63}, "with_the_adsorbate_on_the_mesh": {"highest_filled": -6.78, "lowest_empty": -4.44, "shares_of_those_on_the_adsorbate": [0.97, 0.01]}}}, "runs_below": "They are those on the slab with its adsorbate, and any that ran out of memory. The references' had like inputs, and are left out with their warnings. The first steps were stopped after six on purpose, which the DFT code can call a failure.", "run_times": ["relaxations with a learned potential, and not DFT (123 atoms): 49 s on one shared H100.", "search for poses with the learned potential PET-MAD-S 1.6.0 and D3, 2 runs (123 atoms): 1,318 to 2,888 s each on 16 vCPUs (AMD EPYC, Intel Xeon).", "r²SCAN+rVV10 first steps from several poses in the DFT code, 4 runs (123 atoms): 203 to 1,172 s each on 8 vCPUs (AMD EPYC, Intel Xeon).", "r²SCAN+rVV10 relaxation, 5 runs (123 atoms): 273 to 529 s each on 8 vCPUs (AMD EPYC, Intel Xeon).", "r²SCAN+rVV10 single point, 2 runs (123 atoms): 398 to 1,317 s each on 8 vCPUs (AMD EPYC, Intel Xeon).", "run in the DFT code that needed more memory, 3 runs: 284 to 1,192 s each on 8 vCPUs (AMD EPYC, Intel Xeon).", "r²SCAN+rVV10 single point, 2 runs (123 atoms): 202 to 418 s each on 16 vCPUs (AMD EPYC, Intel Xeon).", "rev-vdW-DF2 and RPBE single points (123 atoms): 68 s on 8 vCPUs (Intel Xeon).", "HSE06 single point (123 atoms): 616 s on 8 vCPUs (AMD EPYC).", "ωB97M-V single point (123 atoms): 2,859 s on 16 vCPUs (Intel Xeon)."]}